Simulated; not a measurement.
{"formula": "IrSiTe", "space_group": "P2_1/c", "property": "lattice thermal conductivity", "of": {"temperature_K": 600}, "method": {"name": "the phonons' Boltzmann equation with three-phonon, four-phonon and isotope scattering, and wave-like tunnelling between branches, on forces from r²SCAN", "program": "The DFT code, phono3py 4.13 and FourPhonon 1.3, with our own scripts for the force constants", "known_error": "In our test of r²SCAN near 300 K on 44 crystals that are bonded in three dimensions, it lay typically 13% above single crystals' measured values and 50% above polycrystals', and one in ten was off by a factor of 2."}, "notes": ["The conductivity is a mean over directions, for the perfect lattice as it is at 0 K, whether or not that survives to this temperature.", "The force constants were fitted to the forces in 118 randomly displaced supercells, with Born charges found by perturbation theory with r²SCAN.", "The strongest bonds set the cubic forces' share, which says little of a loosely held atom.", "The carriers' medians are weighted by the heat that each mode carries, and that of the free path needn't be the product of the other two. These medians follow whichever modes still carry the heat, so more scattering can raise them.", "Branches are counted from the lowest at each wavevector.", "The phonons' mesh has 729 wavevectors, and a listed mode's share of the heat is that of all its equivalent wavevectors together. The modes nearest Γ also stand for the longer waves that the mesh misses, so their shares, and those of the lowest frequencies, depend on the mesh.", "Tunnelling between branches is in the conductivity, and is left out of the shares of the heat and of the medians.", "The grains' walls are taken to scatter every phonon. The values by axis within one grain include tunnelling.", "The crystal is taken as perfectly ordered, and any mixing of its elements on one kind of site, as in a solid solution, would usually lower the conductivity, and greatly if their masses differ widely.", "Wavevectors q are in the reciprocal axes of the conventional cell.", "The values leave out spin–orbit coupling."], "caution": "The crystal's structure or ground state is in some doubt; see the notes after the results.", "structure": {"cell": {"a": 6.358, "b": 6.289, "c": 6.363, "beta": 113.54}, "sites": [["Ir", "4e", 0.2108, 0.016, 0.2058], ["Si", "4e", 0.143, 0.1477, 0.8328], ["Te", "4e", 0.3405, 0.6191, 0.1417]], "relaxed_in": "r²SCAN", "starting_structure": "a calculated one from the Alexandria database"}, "values": {"conductivity_W_per_m_K": 13, "conductivity_by_axis_W_per_m_K": {"a": 12, "b": 14, "c": 14}, "principal_conductivities_W_per_m_K": [11, 14, 14], "isotopically_pure_conductivity_W_per_m_K": 13, "conductivity_in_100_nm_grains_W_per_m_K": 7.3, "conductivity_by_axis_within_one_100_nm_grain_W_per_m_K": {"a": 6.4, "b": 8.3, "c": 7.3}, "frequency_below_which_heat_is_carried_in_100_nm_grains_cm-1": {"50%": 81, "90%": 128}, "percent_of_heat_by_the_lowest_three_branches_in_100_nm_grains": 70, "lattice_thermal_diffusivity_mm2_per_s": 6.3, "isochoric_heat_capacity_MJ_per_m3_K": 2.07, "heat_carriers": {"median_free_path_nm": 76, "median_speed_km_per_s": 2.6, "median_lifetime_ps": 28, "percent_of_heat_capacity_that_carries_half_the_heat": 2.1}, "frequency_below_which_heat_is_carried_cm-1": {"50%": 69, "90%": 115}, "percent_of_heat_by_frequency_cm-1": {"0 to 20": 4, "20 to 40": 15, "40 to 60": 18, "60 to 80": 26, "80 to 100": 21, "100 to 120": 8, "120 to 140": 4, "over 140": 4}, "percent_of_heat_by_branch": {"1": 32, "2": 23, "3": 26, "4": 5, "5": 3, "6": 2, "7 to 36": 9}, "modes_that_carry_the_most_heat": [{"branch": 3, "at": "q = (1/9, 0, −1/9)", "equivalent_wavevectors": 2, "frequency_cm-1": 34, "speed_km_per_s": 4.9, "lifetime_ps": 120, "percent_of_heat": 1.9}, {"branch": 3, "at": "q = (0, 1/9, 1/9)", "equivalent_wavevectors": 4, "frequency_cm-1": 45, "speed_km_per_s": 5.1, "lifetime_ps": 46, "percent_of_heat": 1.4}, {"branch": 1, "at": "q = (1/9, 0, 0)", "equivalent_wavevectors": 2, "frequency_cm-1": 17, "speed_km_per_s": 2.6, "lifetime_ps": 230, "percent_of_heat": 1.1}, {"branch": 3, "at": "q = (1/9, 1/9, 0)", "equivalent_wavevectors": 4, "frequency_cm-1": 44, "speed_km_per_s": 4.9, "lifetime_ps": 38, "percent_of_heat": 1.1}, {"branch": 3, "at": "q = (0, 0, 1/9)", "equivalent_wavevectors": 2, "frequency_cm-1": 33, "speed_km_per_s": 5.1, "lifetime_ps": 60, "percent_of_heat": 1.1}, {"branch": 1, "at": "q = (0, 1/9, 0)", "equivalent_wavevectors": 2, "frequency_cm-1": 16, "speed_km_per_s": 2.7, "lifetime_ps": 220, "percent_of_heat": 1.1}, {"branch": 1, "at": "q = (0, 0, 1/9)", "equivalent_wavevectors": 2, "frequency_cm-1": 18, "speed_km_per_s": 3.0, "lifetime_ps": 180, "percent_of_heat": 1.1}, {"branch": 3, "at": "q = (1/9, 1/9, −1/9)", "equivalent_wavevectors": 4, "frequency_cm-1": 50, "speed_km_per_s": 5.2, "lifetime_ps": 30, "percent_of_heat": 1.0}], "heat_capacity_weighted_anharmonic_linewidth_percent_of_frequency": 0.97, "cubic_forces_at_classical_thermal_displacements_percent_of_harmonic": 17, "four_phonon_percent_of_heat_carrying_phonons_scattering": 5, "tunnelling_percent_of_conductivity": 1}, "ground_state": {"method": "r²SCAN", "program": "dft", "energy_above_hull_meV_per_atom": 0, "magnetic_order": "none"}, "notes_on_the_results": {"notes": ["The direction of the lowest principal value lies 4° from the normal to b and c.", "The conductivity would be 6% higher without four-phonon scattering, and unchanged in the relaxation-time approximation.", "Our own correction for the longest sound waves, which phono3py's mesh samples poorly, gives 8% of the conductivity.", "By the fitted force constants, the lowest optical mode at Γ is 93 cm⁻¹, with 53% of its kinetic energy on Te and 42% on Ir; and the lowest mode of the waves that double the cell, at q = (1/2, 0, 0), is 59 cm⁻¹, moving the atoms mostly along c, with 58% of its kinetic energy on Ir and 34% on Te. A mode can be low because its atoms are heavy, so these shares needn't show which atom is held most loosely.", "A separate calculation of its harmonic spectrum, by frozen waves, found no imaginary mode at its own wavevectors.", "The remaining notes are on the crystal's structure and ground state.", "Without spin–orbit coupling, a narrow gap in r²SCAN of a compound of Sb, Te, Hg or Tl can be too wide as well as too narrow."]}, "run_times": {"this_property": ["Drawing of randomly displaced supercells: 2 s on 4 vCPUs (AMD EPYC).", "r²SCAN single point, 104 runs: from 6 s (36 atoms, 12 k-points) to 30 s (60 atoms, 16 k-points) on 16 vCPUs, summing to 24 min.", "r²SCAN single point, 18 runs (36 atoms): from 23 s (2×2×2 k-mesh) to 29 s (9 k-points) on 4 vCPUs (AMD EPYC), summing to 7.8 min.", "r²SCAN DFPT permittivity and Born charges with their ground state (12 atoms, 90 k-points, 504-point k-mesh for the density and further k-points of its own for the field's response): 5.0 min on 16 vCPUs (AMD EPYC).", "phono3py and FourPhonon, phonon Boltzmann transport with three-phonon scattering and randomly sampled four-phonon processes, after a fit of force constants to given forces (12 atoms, 729 three-phonon q-points): 8.3 min on 16 vCPUs (AMD EPYC).", "Together these used 10 vCPU-hours."]}}